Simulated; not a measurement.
{"material": "amorphous Al₀.₉Y₀.₁O₁.₅ on monolayer MoS₂", "family": "amorphous insulators on monolayer channels", "design": {"channel": "MoS2", "host": "Al", "guest": "Y", "share": 0.1, "nitrogen": 0}, "what": "one periodic stack of amorphous Al₀.₉Y₀.₁O₁.₅ and monolayer MoS₂, with two interfaces", "formula": "Al47Mo12Y5H8O82S24", "method": "A stack is periodic, with one perfect trigonal prismatic sheet of 12 formula units between the two faces of a film of the insulator. The film was melted and quenched alone by the learned potential PET-MAD, with every mass set to 25 u, and four hydrogens on each face, which extra anions balance (two H₂O in an oxide). Restraints kept it within 21 Å, the anions apart, and each hydrogen on an anion near its face. That potential, with D3's dispersion, laid the sheet on the film and set the stack's height. Then r²SCAN+rVV10 relaxed its atoms for up to about eight steps at Γ, and r²SCAN at one other k-point lined up the sheet and the film's middle by the potentials at their atoms. The insulator's edges are medians over 6 cells of the glass alone, which PET-MAD quenched and r²SCAN relaxed. They are from PBE0 with 1/ε∞ of exact exchange, in one snapshot of PET-MAD's zero-point and 300 K vibrations. The sheet is cut from the 2H crystal, as r²SCAN+rVV10 relaxes that. Its edges are the free sheet's in HSE06, each moved as spin–orbit coupling moves r²SCAN's. The code is our DFT code, but for the crystal, the spin–orbit shifts and the glass's ε∞, which are VASP's.", "check_against_measurements": {"summary": "This method failed its check, against 20 barriers for holes by photoemission on MoS₂ and WS₂ of one or more layers. A change of insulator was 1.31 eV off (root mean square), where 0.5 was allowed and predicting no change gives 1.28. The values were 1.0 eV off, and the worst, one each of TiO₂ and ZnO, 2.5 eV. Three changes of channel on silica were 0.95 eV off, against 0.57. Six conduction edges by internal photoemission were from 0.4 eV too low to 1.4 eV too high. These figures are from before hydrogen was tethered to the anions in the melt. The channel's gap, which the barrier for electrons subtracts, is unchecked, as are the density, the permittivity and the bonds.", "properties": {}}, "caveats": ["The barriers rest on the dipoles of the film's faces, which the potential and the assumed amount of hydrogen set, and the standard errors leave that out. The potential feels no long-range field, and nothing keeps a film unpolarised. So a stack's barriers are for the film's middle, between faces whose own can differ by 2 eV. An insulator that is grown on a sheet may meet it quite differently, and its screening of the sheet's gap isn't included.", "A stack has a gap if r²SCAN gives it over 0.3 eV at its one k-point. The others are averaged in, and the mean is unsound if they are the majority.", "By our own rule, a cell is partly crystallised if its cations' strongest Bragg peak is over half a perfect crystal's. Glassy ones have 0.15 to 0.4 of it, and some lie between.", "The hybrid's gaps of these glasses can miss those of real films by about 2 eV either way. Silica's is 9.9 eV against a measured 8.9 (Afanas'ev and Stesmans, 2000).", "The quick quench leaves defects in some films, such as molecules of water, or silicon with under four anions."], "against_photoemission": "This very pair wasn't compared. In the check's Al₂O₃ on monolayer MoS₂, the insulator's conduction edge over the channel's valence edge is 0.31 eV above one group's measured value, and the barrier for holes is 0.61 eV below one group's measured value. In the check's Al₂O₃ on multilayer MoS₂, the barrier for holes is within 0.1 eV of the median of 2 series of measurements (whose values span 0.0 eV). This design may miss by another amount.", "this_stack": {"electron_barrier_ev": 3.376, "hole_barrier_ev": 1.58, "r2scan_gap_at_one_k_point_ev": 2.077}, "mean_of_all_stacks": {"electron_barrier_ev": 2.237, "hole_barrier_ev": 2.722, "percent_with_a_gap": 100.0}, "partly_crystallised": false, "strongest_bragg_peak_of_the_cations": 0.207, "closest_pair_across_without_hydrogen": {"atoms": "S–O", "angstrom": 2.88}, "hydrogens_on_no_anion": 0, "oxygens_with_two_or_more_hydrogens": 0, "quench_ps": 13.8, "structure_from_learned_potential": {"lattice_angstrom": [[11.0, 0.0, 0.0], [-5.5, 9.526, 0.0], [0.0, 0.0, 26.63]], "sites_fractional": [["Mo", 0.1542, 0.66, 0.0533], ["S", 0.8183, 0.3251, 0.9951], ["S", 0.8188, 0.3262, 0.112], ["Mo", 0.3202, 0.9925, 0.0537], ["S", 0.9859, 0.6599, 0.9954], ["S", 0.9842, 0.6611, 0.1107], ["Mo", 0.1523, 0.1582, 0.0542], ["S", 0.8195, 0.8269, 0.995], ["S", 0.8191, 0.8282, 0.1115], ["Mo", 0.3219, 0.4923, 0.0531], ["S", 0.987, 0.1596, 0.9953], ["S", 0.9855, 0.1595, 0.1121], ["Mo", 0.4866, 0.8255, 0.0536], ["S", 0.1533, 0.4923, 0.995], ["S", 0.1554, 0.4916, 0.1102], ["Mo", 0.4859, 0.3234, 0.0535], ["S", 0.1539, 0.9937, 0.9954], ["S", 0.1536, 0.9929, 0.1124], ["Mo", 0.6523, 0.6586, 0.0534], ["S", 0.3188, 0.3225, 0.9966], ["S", 0.3205, 0.3257, 0.1121], ["Mo", 0.8193, 0.9937, 0.0534], ["S", 0.4866, 0.6593, 0.9947], ["S", 0.487, 0.6592, 0.1119], ["Mo", 0.6522, 0.1585, 0.0537], ["S", 0.3204, 0.826, 0.9951], ["S", 0.3202, 0.8258, 0.1119], ["Mo", 0.817, 0.4907, 0.0534], ["S", 0.4862, 0.1576, 0.9951], ["S", 0.486, 0.1583, 0.1122], ["Mo", 0.9864, 0.8289, 0.0535], ["S", 0.6517, 0.4913, 0.9948], ["S", 0.6504, 0.4903, 0.1114], ["Mo", 0.9849, 0.3248, 0.0533], ["S", 0.6523, 0.9923, 0.9953], ["S", 0.6528, 0.9925, 0.1119], ["O", 0.3899, 0.5676, 0.8001], ["Al", 0.1627, 0.8542, 0.2826], ["Y", 0.1915, 0.1169, 0.3643], ["O", 0.5835, 0.801, 0.4277], ["O", 0.222, 0.0379, 0.2867], ["Al", 0.0905, 0.333, 0.3275], ["Al", 0.5058, 0.2396, 0.7926], ["Y", 0.1823, 0.3863, 0.5385], ["O", 0.7618, 0.112, 0.3384], ["O", 0.2516, 0.8659, 0.5432], ["O", 0.7707, 0.6961, 0.3009], ["Al", 0.8129, 0.2983, 0.7454], ["O", 0.536, 0.9891, 0.3954], ["O", 0.0029, 0.6707, 0.5273], ["O", 0.0966, 0.9332, 0.6205], ["Al", 0.8853, 0.6348, 0.3233], ["O", 0.6198, 0.8457, 0.657], ["O", 0.839, 0.4103, 0.5697], ["Al", 0.2794, 0.641, 0.7747], ["O", 0.066, 0.8294, 0.4361], ["O", 0.2354, 0.3461, 0.3611], ["O", 0.9101, 0.4497, 0.784], ["O", 0.0607, 0.7663, 0.3378], ["Al", 0.1784, 0.7113, 0.4993], ["O", 0.2632, 0.7784, 0.2717], ["O", 0.6797, 0.9206, 0.5241], ["O", 0.1751, 0.916, 0.7114], ["O", 0.1621, 0.5719, 0.5358], ["Al", 0.6913, 0.9756, 0.391], ["O", 0.8264, 0.9395, 0.2492], ["O", 0.1807, 0.214, 0.5894], ["Al", 0.0885, 0.4188, 0.6767], ["Al", 0.0377, 0.6142, 0.7564], ["Al", 0.0166, 0.5494, 0.5777], ["Al", 0.0223, 0.4457, 0.4301], ["O", 0.5561, 0.5368, 0.3735], ["O", 0.1037, 0.2775, 0.8338], ["Al", 0.2599, 0.4469, 0.8439], ["Y", 0.5641, 0.0055, 0.6229], ["O", 0.4422, 0.0193, 0.6868], ["O", 0.3491, 0.8235, 0.4702], ["O", 0.095, 0.6267, 0.4376], ["O", 0.3598, 0.4127, 0.4616], ["Al", 0.0566, 0.0391, 0.5832], ["Al", 0.5369, 0.7428, 0.7106], ["O", 0.0508, 0.0766, 0.4322], ["Al", 0.5534, 0.574, 0.7757], ["O", 0.8129, 0.1191, 0.4299], ["O", 0.5491, 0.3954, 0.5475], ["O", 0.7586, 0.885, 0.3529], ["Al", 0.3845, 0.4104, 0.3967], ["O", 0.9454, 0.6878, 0.7294], ["O", 0.1827, 0.5145, 0.2997], ["Al", 0.8244, 0.3049, 0.623], ["O", 0.878, 0.9651, 0.5987], ["O", 0.0513, 0.4225, 0.6125], ["Al", 0.0279, 0.152, 0.7842], ["O", 0.5801, 0.2633, 0.85], ["Al", 0.4685, 0.1134, 0.4], ["O", 0.8711, 0.3142, 0.8741], ["O", 0.7336, 0.6192, 0.7947], ["O", 0.0417, 0.6883, 0.622], ["Al", 0.6235, 0.4099, 0.3884], ["O", 0.822, 0.7942, 0.4667], ["O", 0.351, 0.4594, 0.8969], ["O", 0.4131, 0.7861, 0.7358], ["O", 0.0919, 0.3552, 0.4594], ["Al", 0.8447, 0.7811, 0.7511], ["O", 0.9783, 0.3672, 0.3684], ["Al", 0.849, 0.0325, 0.3119], ["O", 0.8452, 0.3756, 0.4491], ["O", 0.3819, 0.4739, 0.5926], ["Al", 0.9882, 0.3645, 0.8243], ["Al", 0.0884, 0.8235, 0.57], ["Al", 0.5615, 0.5502, 0.5779], ["O", 0.0602, 0.9473, 0.5293], ["Y", 0.8752, 0.6135, 0.4558], ["O", 0.0193, 0.8084, 0.2397], ["Al", 0.9778, 0.1735, 0.4579], ["Al", 0.3461, 0.3608, 0.7255], ["Al", 0.305, 0.3262, 0.6316], ["O", 0.5311, 0.0709, 0.5514], ["O", 0.2035, 0.757, 0.7788], ["O", 0.9127, 0.5445, 0.2731], ["Al", 0.7664, 0.8248, 0.6385], ["O", 0.05, 0.561, 0.2016], ["Al", 0.5195, 0.2063, 0.6856], ["O", 0.4696, 0.5529, 0.7129], ["Al", 0.1725, 0.7998, 0.3929], ["O", 0.5703, 0.6258, 0.5158], ["O", 0.1423, 0.5476, 0.7241], ["Al", 0.4332, 0.8169, 0.4163], ["O", 0.789, 0.649, 0.1989], ["O", 0.6399, 0.257, 0.3782], ["Al", 0.0023, 0.9234, 0.4674], ["O", 0.9749, 0.1535, 0.5235], ["O", 0.6412, 0.4432, 0.4554], ["O", 0.8952, 0.3309, 0.6863], ["O", 0.4637, 0.1251, 0.4666], ["O", 0.6682, 0.7647, 0.7546], ["O", 0.6298, 0.2546, 0.7428], ["O", 0.4241, 0.2702, 0.3861], ["O", 0.2143, 0.3622, 0.6804], ["Al", 0.6647, 0.7886, 0.4854], ["Al", 0.0268, 0.8042, 0.6717], ["Al", 0.8392, 0.7807, 0.2429], ["O", 0.8037, 0.5415, 0.3758], ["O", 0.2924, 0.986, 0.3806], ["Al", 0.4011, 0.981, 0.5077], ["Al", 0.8198, 0.0471, 0.5564], ["Al", 0.3269, 0.906, 0.7367], ["O", 0.489, 0.7086, 0.3145], ["O", 0.0286, 0.1438, 0.3181], ["O", 0.6423, 0.2393, 0.6395], ["O", 0.9916, 0.9661, 0.7787], ["Al", 0.7958, 0.2478, 0.387], ["O", 0.4039, 0.2805, 0.6754], ["Y", 0.656, 0.2841, 0.5176], ["Al", 0.9363, 0.6343, 0.2104], ["Al", 0.0419, 0.4965, 0.2638], ["O", 0.4677, 0.3767, 0.776], ["Al", 0.6306, 0.7013, 0.3392], ["O", 0.3516, 0.0714, 0.7759], ["O", 0.2943, 0.7345, 0.3736], ["O", 0.7824, 0.1405, 0.5992], ["O", 0.1576, 0.5254, 0.8265], ["O", 0.6982, 0.6609, 0.6133], ["O", 0.1912, 0.2003, 0.752], ["Al", 0.5159, 0.4578, 0.4907], ["O", 0.905, 0.2144, 0.774], ["Al", 0.1761, 0.0321, 0.7562], ["Al", 0.3242, 0.6924, 0.3114], ["O", 0.9716, 0.3103, 0.2641], ["O", 0.8821, 0.8396, 0.6865], ["H", 0.1108, 0.5691, 0.1738], ["H", 0.9949, 0.273, 0.2353], ["H", 0.8032, 0.9736, 0.2193], ["H", 0.1895, 0.0681, 0.2584], ["H", 0.3292, 0.3759, 0.9151], ["H", 0.8737, 0.2529, 0.8991], ["H", 0.6696, 0.2734, 0.8594], ["H", 0.7603, 0.5508, 0.8038]]}, "structure_after_r2scan": {"lattice_angstrom": [[11.0, 0.0, 0.0], [-5.5, 9.526, 0.0], [0.0, 0.0, 26.63]], "sites_fractional": [["Mo", 0.114, 0.6405, 0.0452], ["S", 0.7783, 0.3066, 0.9876], ["S", 0.7801, 0.3072, 0.105], ["Mo", 0.2798, 0.9734, 0.0464], ["S", 0.9458, 0.6404, 0.9873], ["S", 0.9478, 0.6413, 0.104], ["Mo", 0.1125, 0.1394, 0.0469], ["S", 0.7798, 0.8069, 0.9873], ["S", 0.7795, 0.8079, 0.1046], ["Mo", 0.2816, 0.4735, 0.0455], ["S", 0.9467, 0.14, 0.9875], ["S", 0.9451, 0.1402, 0.105], ["Mo", 0.4466, 0.8065, 0.0461], ["S", 0.1139, 0.4729, 0.9866], ["S", 0.1152, 0.473, 0.1029], ["Mo", 0.4468, 0.3063, 0.0465], ["S", 0.1133, 0.974, 0.9878], ["S", 0.1129, 0.9731, 0.1053], ["Mo", 0.6133, 0.6401, 0.0461], ["S", 0.2783, 0.3036, 0.9886], ["S", 0.2804, 0.3071, 0.1051], ["Mo", 0.7793, 0.9735, 0.0459], ["S", 0.4473, 0.6407, 0.9871], ["S", 0.4469, 0.6399, 0.1047], ["Mo", 0.6129, 0.1402, 0.0465], ["S", 0.2807, 0.8078, 0.9872], ["S", 0.2797, 0.8061, 0.1046], ["Mo", 0.7791, 0.4733, 0.0462], ["S", 0.4465, 0.1399, 0.9876], ["S", 0.4464, 0.1397, 0.1052], ["Mo", 0.9464, 0.8076, 0.0462], ["S", 0.6126, 0.4729, 0.9874], ["S", 0.613, 0.4735, 0.1049], ["Mo", 0.9457, 0.3067, 0.0457], ["S", 0.6128, 0.9738, 0.9874], ["S", 0.6129, 0.9729, 0.1048], ["O", 0.4073, 0.5797, 0.8029], ["Al", 0.1681, 0.8568, 0.2847], ["Y", 0.199, 0.1206, 0.367], ["O", 0.5921, 0.8055, 0.4296], ["O", 0.2268, 0.04, 0.2891], ["Al", 0.0983, 0.3371, 0.3297], ["Al", 0.5162, 0.2465, 0.7949], ["Y", 0.1952, 0.3913, 0.5382], ["O", 0.77, 0.1168, 0.3405], ["O", 0.2612, 0.8696, 0.5446], ["O", 0.7752, 0.6968, 0.3024], ["Al", 0.8265, 0.3056, 0.7486], ["O", 0.5423, 0.9904, 0.3958], ["O", 0.0129, 0.6758, 0.5293], ["O", 0.1103, 0.9398, 0.6227], ["Al", 0.8911, 0.6379, 0.3261], ["O", 0.6333, 0.8532, 0.6591], ["O", 0.8496, 0.4161, 0.5714], ["Al", 0.2947, 0.6501, 0.7774], ["O", 0.0746, 0.8341, 0.4383], ["O", 0.2427, 0.3504, 0.3634], ["O", 0.925, 0.4573, 0.7873], ["O", 0.0665, 0.7699, 0.34], ["Al", 0.1874, 0.7155, 0.5011], ["O", 0.2645, 0.7768, 0.2727], ["O", 0.6913, 0.9266, 0.5263], ["O", 0.1886, 0.922, 0.7135], ["O", 0.1717, 0.5752, 0.5373], ["Al", 0.6989, 0.9799, 0.3926], ["O", 0.8321, 0.943, 0.2511], ["O", 0.194, 0.221, 0.5903], ["Al", 0.1003, 0.4251, 0.6793], ["Al", 0.0517, 0.6215, 0.7589], ["Al", 0.0273, 0.5548, 0.5795], ["Al", 0.0301, 0.4503, 0.4315], ["O", 0.5621, 0.5407, 0.3762], ["O", 0.1202, 0.2839, 0.8359], ["Al", 0.2777, 0.4523, 0.8448], ["Y", 0.5757, 0.0124, 0.6261], ["O", 0.4573, 0.03, 0.69], ["O", 0.3574, 0.8268, 0.4713], ["O", 0.1027, 0.6311, 0.4392], ["O", 0.3677, 0.4156, 0.4651], ["Al", 0.0696, 0.0456, 0.5857], ["Al", 0.5502, 0.7511, 0.7128], ["O", 0.058, 0.0804, 0.4343], ["Al", 0.5672, 0.5818, 0.7772], ["O", 0.8204, 0.1227, 0.4315], ["O", 0.559, 0.4019, 0.5506], ["O", 0.7647, 0.888, 0.3541], ["Al", 0.3907, 0.4138, 0.3998], ["O", 0.9586, 0.6936, 0.7316], ["O", 0.1889, 0.5157, 0.2999], ["Al", 0.8398, 0.313, 0.6255], ["O", 0.8914, 0.9741, 0.6012], ["O", 0.0585, 0.4279, 0.6155], ["Al", 0.0418, 0.1586, 0.7863], ["O", 0.5838, 0.2647, 0.8538], ["Al", 0.4763, 0.1155, 0.402], ["O", 0.891, 0.3223, 0.8781], ["O", 0.7469, 0.6258, 0.7962], ["O", 0.054, 0.6942, 0.624], ["Al", 0.6299, 0.4128, 0.3913], ["O", 0.831, 0.798, 0.469], ["O", 0.3768, 0.4518, 0.8948], ["O", 0.4265, 0.7948, 0.738], ["O", 0.1009, 0.3599, 0.46], ["Al", 0.8578, 0.7877, 0.7527], ["O", 0.9858, 0.3725, 0.3696], ["Al", 0.8566, 0.0375, 0.314], ["O", 0.8534, 0.3786, 0.4504], ["O", 0.3928, 0.4829, 0.5947], ["Al", 0.005, 0.3722, 0.8269], ["Al", 0.0993, 0.8293, 0.572], ["Al", 0.5722, 0.5581, 0.5802], ["O", 0.0702, 0.9531, 0.5316], ["Y", 0.8829, 0.6174, 0.4584], ["O", 0.0223, 0.8095, 0.2421], ["Al", 0.9853, 0.1782, 0.4596], ["Al", 0.3587, 0.3682, 0.7268], ["Al", 0.3166, 0.3334, 0.6329], ["O", 0.5388, 0.0749, 0.5546], ["O", 0.2167, 0.7638, 0.7818], ["O", 0.9192, 0.5472, 0.2755], ["Al", 0.7795, 0.8321, 0.6403], ["O", 0.0457, 0.56, 0.2008], ["Al", 0.5348, 0.2168, 0.6879], ["O", 0.4814, 0.5608, 0.7151], ["Al", 0.1796, 0.8031, 0.3951], ["O", 0.5791, 0.631, 0.5178], ["O", 0.1559, 0.5538, 0.7271], ["Al", 0.4405, 0.8189, 0.4174], ["O", 0.7944, 0.6539, 0.1991], ["O", 0.6463, 0.2603, 0.38], ["Al", 0.011, 0.9278, 0.4698], ["O", 0.9844, 0.1616, 0.5251], ["O", 0.6493, 0.4464, 0.4581], ["O", 0.9076, 0.3362, 0.6896], ["O", 0.4749, 0.1275, 0.4687], ["O", 0.6819, 0.7724, 0.7564], ["O", 0.6434, 0.2641, 0.7463], ["O", 0.4303, 0.2738, 0.3891], ["O", 0.2263, 0.3686, 0.682], ["Al", 0.6743, 0.794, 0.4875], ["Al", 0.0399, 0.81, 0.6736], ["Al", 0.8424, 0.7832, 0.2446], ["O", 0.8098, 0.5452, 0.3784], ["O", 0.3001, 0.9893, 0.3823], ["Al", 0.4119, 0.984, 0.5099], ["Al", 0.8311, 0.0537, 0.5586], ["Al", 0.3408, 0.9139, 0.7391], ["O", 0.495, 0.7107, 0.3153], ["O", 0.0364, 0.1486, 0.32], ["O", 0.6573, 0.2486, 0.6421], ["O", 0.0052, 0.9732, 0.7808], ["Al", 0.8032, 0.2532, 0.3894], ["O", 0.4172, 0.2889, 0.6769], ["Y", 0.6647, 0.2879, 0.5218], ["Al", 0.9365, 0.6346, 0.2145], ["Al", 0.0479, 0.4982, 0.2641], ["O", 0.4794, 0.3841, 0.778], ["Al", 0.6359, 0.7036, 0.3412], ["O", 0.3628, 0.0778, 0.7789], ["O", 0.3006, 0.7366, 0.3748], ["O", 0.7931, 0.1473, 0.6012], ["O", 0.1747, 0.532, 0.83], ["O", 0.7124, 0.669, 0.6144], ["O", 0.2042, 0.2072, 0.7535], ["Al", 0.5254, 0.4623, 0.4936], ["O", 0.9182, 0.2212, 0.7777], ["Al", 0.1887, 0.0388, 0.7577], ["Al", 0.3295, 0.6939, 0.3125], ["O", 0.976, 0.3123, 0.2642], ["O", 0.8952, 0.8455, 0.6882], ["H", 0.0955, 0.5585, 0.1709], ["H", 0.0011, 0.2733, 0.2365], ["H", 0.8117, 0.9807, 0.2217], ["H", 0.1945, 0.0723, 0.2614], ["H", 0.3746, 0.3647, 0.9009], ["H", 0.8861, 0.2478, 0.8983], ["H", 0.6769, 0.2838, 0.8625], ["H", 0.7748, 0.5571, 0.8032]]}, "definitions": "The barrier for holes is the channel's valence edge less the insulator's, and that for electrons is the insulator's conduction edge less the channel's. By our own rule, the glass's valence edge passes over one filled level for every 20 anions, which in oxides usually puts it 0.2 to 0.7 eV under the highest, and with nitrogen can put it further. Its conduction edge passes over up to as many empty levels that are spread over fewer than ten atoms.", "run_times": ["r²SCAN and HSE06 on the channel in our DFT code, 2 runs (3 to 12 atoms): 8 to 30 s each on 16 vCPUs (AMD EPYC, Intel Xeon).", "melt, quench and vibrations of the glass with PET-MAD, 6 runs (120 atoms): 1,290 to 1,602 s each on 4 vCPUs (Intel Xeon).", "r²SCAN relaxation of the glass in our DFT code, 6 runs (120 atoms): 128 to 296 s each on 16 vCPUs (AMD EPYC, Intel Xeon).", "levels of the glass in our DFT code, once with HSE06 and twice with dielectric-dependent PBE0, 6 runs (120 atoms): 147 to 430 s each on 16 vCPUs (AMD EPYC, Intel Xeon).", "melt and quench of the film with PET-MAD, 16 runs (142 atoms): 984 to 2,576 s each on 4 vCPUs (AMD EPYC, Intel Xeon).", "relaxation of the sheet on the film with PET-MAD and D3, 16 runs (178 atoms): 460 to 798 s each on 4 vCPUs (AMD EPYC, Intel Xeon).", "r²SCAN+rVV10 relaxation of the stack in our DFT code, 16 runs (178 atoms): 43 to 178 s each on 16 vCPUs (AMD EPYC, Intel Xeon)."]}